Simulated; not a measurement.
{"formula": "Rb3Sr2RuO6", "space_group": "C2/m", "property": "refractive index and optical absorption", "method": {"name": "r²SCAN by independent particles, moved to HSE06's gap, without excitons, local fields, phonons or spin–orbit coupling", "program": "dft", "known_error": "We have no test on magnets, and in our tests on 54 other crystals with direct gaps over 1.2 eV, it missed the refractive index measured below the gap by 3% on average."}, "notes": ["In a magnet one shift for all transitions is crude, and those within an ion's own shell, which colour many such crystals, are missing.", "The onsets share the error of HSE06's gap. In our one test on a magnet of a 4d or 5d metal HSE06's gap was about 2 eV wider than the measured one, and in 44 magnetic insulators of 3d metals it missed by 0.7 eV on average.", "The remaining notes are on the crystal's structure and ground state.", "r²SCAN can choose the wrong magnetic order, or give one to a crystal that really has none."], "caution": "The crystal's structure or ground state is in some doubt; see the notes after the results.", "structure": {"cell": {"a": 6.098, "b": 10.554, "c": 6.684, "beta": 107.63}, "sites": [["Rb", "2a", 0, 0, 0], ["Rb", "4g", 0, 0.3339, 0], ["Sr", "4h", 0, 0.1667, 0.5], ["Ru", "2d", 0, 0.5, 0.5], ["O", "4i", 0.2864, 0, 0.6795], ["O", "8j", 0.196, 0.3634, 0.6775]], "relaxed_in": "r²SCAN", "starting_structure": "a calculated one from the Alexandria database"}, "values": {"refractive_index_at_long_wavelengths": 1.98, "electronic_permittivity": 3.94, "refractive_index_at_589_nm": 2.07, "refractive_index_at_589_nm_by_polarisation": {"at 8° from c": 2.04, "nearly perpendicular to the bc plane": 2.08, "along b": 2.09}, "birefringence_at_long_wavelengths": 0.04, "birefringence_at_589_nm": 0.048, "abbe_number": 13, "onset_of_direct_absorption_at_1_per_μm_eV": 3.12, "onset_above_band_gap_eV": 0.08, "onset_of_direct_absorption_at_10_per_μm_eV": 3.21, "direct_absorption_at_589_nm_per_μm": 0, "efficiency_of_an_ideal_solar_cell_0.5_μm_thick_by_direct_absorption_percent": 2.3}, "ground_state": {"method": "r²SCAN", "program": "dft", "energy_above_hull_meV_per_atom": 11, "magnetic_order": "antiferromagnetic"}, "notes_on_the_results": {"notes": ["Every transition is moved up by 1.33 eV, which makes the least direct gap 3.05 eV, as in HSE06. That is also its band gap, to within 0.02 eV.", "The transition across r²SCAN's least direct gap is forbidden or nearly so: its Kane energy 2|p|²/m is under 0.01 eV. No transition at that point up to 3.0 eV higher has a mean Kane energy of 1 eV.", "The polarisations' onsets lie close together: their spread, from where one reaches 1 per μm to where all do, is 0.06 eV.", "Up to 10 eV, the mean ε₂, smoothed by 0.1 eV, has peaks of 1.4 at 3.3 eV, 6.1 at 4.3 eV, 4.5 at 6.2 eV and 4.5 at 7.6 eV.", "Sunlight (AM1.5G) offers 1.6 mA/cm² above the band gap of 3.04 eV, of which a film 500 nm thick on a mirror, with no reflection at its front, absorbs 0.9. With only the radiative loss of a perfect absorber with that gap, a film's efficiency would be 2.3%.", "The remaining notes are on the crystal's structure and ground state.", "Without a U, the gap in r²SCAN of a compound with moments on an open d shell can be several times too narrow.", "The ground state leaves out spin–orbit coupling, which is strong on Ru, and can change or remove the moments, and with them the order and any gap."]}, "run_times": {"this_property": ["HSE06 single point with band energies (24 atoms, 24 k-points, bands at 5 k-points, spin-polarised): 1.7 min on 16 vCPUs (Intel Xeon).", "r²SCAN single point with independent-particle optics (24 atoms, 96 k-points, 48-point k-mesh for the optics, 212 bands, k·p interpolation between the k-points, spin-polarised): 2.4 min on 16 vCPUs (Intel Xeon).", "r²SCAN single point with independent-particle optics (24 atoms, 96 k-points, 1 k-point for the optics, 67 empty bands, spin-polarised): 65 s on 16 vCPUs (Intel Xeon).", "Together these used 83 vCPU-minutes."]}}